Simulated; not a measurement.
{"material": "amorphous SiO₂/largely crystalline HfO₂ with an oxide layer of 50% Ba and 50% Th", "family": "dipole layers between amorphous silica and largely crystalline hafnia", "design": {"dopant": "Ba", "codopant": "Th", "share": 50}, "added_cations_1e14_per_cm2": {"Ba": 3.63, "Th": 3.63}, "method": "Learned potentials made this structure. NEP89 quenched the two films, and PET-MAD relaxed them, and then, with every mass set to 25 u, melted the middle of the stack at 5000 K, held it at 3200 K for 4.5 ps, cooled it to 1400 K in 9 ps and then to 100 K, and relaxed it. r²SCAN at 500 eV (PAW, Γ point, dipole correction) then relaxed it for up to 12 steps, towards 0.12 eV/Å. Atoms tagged 0 stayed where the potentials put them, and those tagged 2 moved as one body. The undoped stacks' and crystalline oxides' values were calculated beforehand in the DFT code, with the same PAW files. A threshold shift is the vacuum step of a blank, which is the same stack with a layer of HfO₂, less this stack's.", "check_against_measurements": "This method missed its check: for six elements, differences between mean shifts were 0.32 V off, where 0.25 was allowed and predicting no change gives 0.44. That supports a large change's direction, and not its size. The other quantities are unchecked. No measured shift was compared for Ba. No measured shift was compared for Th.", "limits": "There is no silicon channel, gate metal or fixed charge, and the layer was put at the interface by hand. The potentials have no explicit long-range electrostatics. PET-MAD's energies favour large dipoles more than r²SCAN's do, so it probably exaggerates differences between layers. The slab's free faces can set its gap. The melt's height is fixed by an assumed volume for each oxide, which the added thickness mostly repeats.", "note": "This is one small glass. Its step scatters from glass to glass by 0.6 to 1.2 V, depending on the layer, so only the mean of many is a prediction. A state's shares are as the DFT code divides it among the atoms, and another division would give other shares.", "zero_of_the_shifts": "The blank only adds HfO₂ to HfO₂, which should shift nothing, yet its vacuum step lies 0.26 ± 0.05 V from that of the stack with no layer, for an unknown cause. So the zero of these shifts is unsure by about that much, and those from the blank were mostly more negative than the measured ones.", "threshold_shift_of_all_cells_V": {"mean": -1.018, "standard_error": 0.074, "cells": 128, "mean_from_the_stack_with_no_layer": -0.753}, "r2SCAN": {"vacuum_step_hafnia_less_silica_eV": -0.263, "slab_gap_eV": 4.109, "highest_filled_state_shares": {"Si": 0.03, "O": 0.94, "Hf": 0.0, "Ba": 0.01, "Th": 0.01}, "lowest_empty_state_shares": {"Si": 0.29, "O": 0.68, "Hf": 0.01, "Ba": 0.02, "Th": 0.0}, "threshold_shift_V": -0.985, "largest_force_left_eV_per_angstrom": 0.068, "dopants": {"Ba": {"effective_coordination_number": 5.16, "oxygen_bond_angstrom": 2.675, "share_of_its_oxygens_on_Si": 0.69, "share_of_its_oxygens_on_Hf": 0.38}, "Th": {"effective_coordination_number": 6.81, "oxygen_bond_angstrom": 2.389, "share_of_its_oxygens_on_Si": 0.26, "share_of_its_oxygens_on_Hf": 0.78}}, "Si_O_Si_bridges": 40, "oxygens_on_one_Si": 16, "O_O_bonds": 0}, "structure_from_the_learned_potentials": {"cell_angstrom": [10.5, 10.5, 30.0], "elements": "Si O O O O O O Si O Si O O Si O Si Si O O O O O O O Si O Si Si Si O Si O O Si O Si O O O Si Si O O O O O O Si Si O O O O O O Si Si O O O O O Si Si O O O O Si O Si O Si Hf O O Hf O O Hf Hf Hf O O Hf O O Hf O O O O O O Hf Hf O O Hf O O O O O O O O Hf O O Hf O O Hf Hf O O Hf O O O O O O Hf O Hf O O O Hf O O O Hf Hf Hf Hf O O O O O Hf Hf Ba Th O Ba O Ba Ba Th O Th O O O O O O O O O Th", "tags": "11101010101011101001100101010110001111101001011000011100110100110100000121111222111222112121221211121112111222122122121122212111121221212121222211111111111111111111", "positions_angstrom": [[6.714, 1.071, 13.987], [3.659, 8.708, 11.099], [7.988, 1.63, 14.959], [4.388, 4.452, 6.247], [8.608, 6.859, 13.367], [7.135, 4.186, 6.18], [0.744, 2.816, 11.527], [8.097, 5.47, 6.556], [5.355, 1.817, 14.303], [2.338, 1.19, 5.992], [6.458, 1.502, 9.977], [5.652, 2.505, 7.625], [5.846, 6.293, 9.227], [9.754, 4.928, 10.324], [8.947, 2.999, 14.853], [0.326, 8.301, 8.617], [1.459, 8.782, 9.635], [5.387, 7.601, 8.225], [7.51, 8.94, 7.158], [1.344, 8.309, 12.225], [5.904, 3.168, 16.903], [2.685, 3.723, 7.96], [7.8, 0.941, 7.749], [10.237, 3.278, 10.313], [9.202, 10.196, 5.603], [7.32, 2.366, 11.122], [0.176, 9.542, 5.934], [2.309, 7.618, 13.358], [9.549, 5.746, 5.855], [2.097, 1.861, 11.525], [3.339, 6.56, 12.592], [5.148, 8.707, 5.963], [6.307, 1.23, 8.396], [0.181, 9.492, 7.548], [4.448, 7.327, 11.61], [3.234, 3.21, 16.952], [9.534, 7.632, 9.52], [6.769, 3.826, 11.499], [8.883, 6.069, 9.491], [5.132, 10.328, 6.219], [10.371, 2.218, 15.002], [1.743, 5.409, 6.019], [5.978, 4.854, 8.461], [1.254, 6.819, 14.309], [0.517, 6.892, 7.826], [2.97, 2.039, 10.1], [4.588, 2.36, 17.297], [0.481, 6.482, 6.252], [0.49, 7.967, 5.467], [2.345, 2.781, 5.534], [3.814, 0.568, 5.674], [5.855, 7.575, 12.319], [4.691, 6.314, 10.346], [3.235, 8.628, 14.144], [2.765, 4.144, 6.389], [6.256, 7.944, 6.894], [8.839, 2.46, 10.495], [7.337, 6.449, 10.038], [8.501, 5.274, 8.131], [7.309, 1.338, 12.406], [6.557, 0.323, 5.557], [7.849, 10.387, 6.487], [1.61, 6.256, 15.88], [1.767, 0.23, 11.432], [1.267, 0.123, 5.362], [0.644, 2.801, 9.054], [5.297, 0.058, 7.845], [2.272, 2.344, 8.705], [1.971, 1.234, 7.575], [5.749, 4.013, 7.071], [7.004, 6.656, 6.276], [2.092, 9.185, 11.071], [9.949, 2.094, 24.203], [4.441, 9.058, 18.725], [7.168, 0.331, 20.988], [8.304, 7.466, 18.319], [9.276, 5.633, 18.492], [3.551, 3.843, 24.629], [2.108, 7.342, 23.108], [4.699, 5.591, 24.196], [3.161, 3.835, 19.498], [8.036, 7.351, 16.32], [9.212, 1.663, 17.626], [9.947, 5.594, 24.211], [5.949, 5.592, 22.611], [5.991, 0.341, 24.577], [3.347, 0.25, 18.99], [7.118, 9.076, 18.972], [8.799, 7.345, 24.638], [1.128, 0.759, 16.588], [8.802, 0.35, 24.637], [6.096, 5.387, 14.174], [8.8, 3.842, 24.633], [4.697, 9.089, 24.201], [8.3, 0.282, 19.039], [0.698, 9.087, 22.626], [1.902, 2.066, 18.998], [0.602, 2.0, 20.54], [9.144, 9.559, 17.577], [0.742, 3.845, 24.576], [9.762, 7.853, 19.796], [0.325, 6.941, 16.586], [1.746, 3.782, 21.01], [3.226, 9.09, 22.814], [4.332, 5.366, 18.951], [1.701, 7.342, 20.844], [0.667, 9.127, 20.471], [8.478, 2.095, 22.814], [0.742, 0.344, 24.576], [7.364, 7.344, 23.104], [1.478, 4.672, 15.668], [3.55, 7.342, 24.628], [9.949, 9.093, 24.213], [5.794, 5.666, 20.469], [8.477, 9.096, 22.827], [3.223, 5.592, 22.812], [9.542, 7.459, 15.063], [0.705, 2.093, 22.62], [4.56, 3.827, 20.944], [9.906, 0.332, 20.247], [0.697, 5.596, 22.624], [3.229, 2.091, 22.819], [5.991, 3.848, 24.576], [5.83, 2.099, 20.577], [3.551, 0.34, 24.632], [5.768, 8.99, 20.477], [1.908, 0.338, 20.979], [7.106, 3.899, 20.767], [4.556, 7.334, 20.61], [7.365, 0.345, 23.109], [8.62, 3.894, 13.572], [8.476, 5.595, 22.823], [5.99, 7.338, 24.572], [7.395, 5.274, 12.848], [7.362, 3.845, 23.104], [9.79, 0.319, 16.122], [4.697, 2.092, 24.208], [6.821, 6.048, 18.697], [5.951, 2.098, 22.626], [7.022, 1.832, 18.966], [0.741, 7.344, 24.586], [5.952, 9.088, 22.619], [2.113, 3.842, 23.103], [2.114, 0.341, 23.105], [3.99, 4.031, 14.277], [0.058, 5.571, 20.272], [2.92, 2.196, 12.812], [3.039, 0.499, 14.72], [1.856, 9.307, 18.875], [7.966, 9.091, 12.071], [5.598, 7.801, 15.111], [7.806, 3.841, 18.137], [4.211, 0.776, 17.117], [0.801, 3.058, 17.059], [1.677, 5.142, 18.748], [3.036, 6.753, 16.43], [4.633, 0.318, 20.548], [7.073, 7.32, 21.03], [9.775, 9.345, 14.699], [6.709, 9.968, 14.117], [9.906, 3.329, 19.63], [4.466, 2.297, 18.979], [8.958, 3.952, 16.181], [3.093, 7.24, 18.766]]}, "structure_after_r2SCAN": {"cell_angstrom": [10.5, 10.5, 30.0], "elements": "Si O O O O O O Si O Si O O Si O Si Si O O O O O O O Si O Si Si Si O Si O O Si O Si O O O Si Si O O O O O O Si Si O O O O O O Si Si O O O O O Si Si O O O O Si O Si O Si Hf O O Hf O O Hf Hf Hf O O Hf O O Hf O O O O O O Hf Hf O O Hf O O O O O O O O Hf O O Hf O O Hf Hf O O Hf O O O O O O Hf O Hf O O O Hf O O O Hf Hf Hf Hf O O O O O Hf Hf Ba Th O Ba O Ba Ba Th O Th O O O O O O O O O Th", "tags": "11101010101011101001100101010110001111101001011000011100110100110100000121111222111222112121221211121112111222122122121122212111121221212121222211111111111111111111", "positions_angstrom": [[6.69, 0.95, 13.929], [3.668, 8.646, 11.102], [7.997, 1.438, 14.88], [4.388, 4.452, 6.247], [8.647, 6.685, 13.25], [7.135, 4.186, 6.18], [0.721, 2.745, 11.502], [8.097, 5.47, 6.556], [5.346, 1.71, 14.258], [2.338, 1.19, 5.992], [6.442, 1.473, 9.966], [5.652, 2.505, 7.625], [5.843, 6.289, 9.226], [9.745, 4.9, 10.311], [8.986, 2.786, 14.761], [0.326, 8.301, 8.617], [1.447, 8.792, 9.64], [5.387, 7.601, 8.225], [7.51, 8.94, 7.158], [1.346, 8.238, 12.211], [5.947, 2.82, 16.837], [2.685, 3.723, 7.96], [7.8, 0.941, 7.749], [10.224, 3.249, 10.304], [9.202, 10.196, 5.603], [7.31, 2.315, 11.116], [0.176, 9.542, 5.934], [2.282, 7.484, 13.333], [9.549, 5.746, 5.855], [2.102, 1.838, 11.523], [3.312, 6.462, 12.534], [5.148, 8.707, 5.963], [6.307, 1.23, 8.396], [0.181, 9.492, 7.548], [4.439, 7.25, 11.607], [3.276, 2.752, 16.714], [9.538, 7.619, 9.511], [6.728, 3.768, 11.464], [8.878, 6.056, 9.5], [5.132, 10.328, 6.219], [10.398, 1.98, 14.858], [1.743, 5.409, 6.019], [5.978, 4.854, 8.461], [1.228, 6.623, 14.234], [0.517, 6.892, 7.826], [2.962, 2.016, 10.091], [4.644, 1.961, 17.155], [0.481, 6.482, 6.252], [0.49, 7.967, 5.467], [2.345, 2.781, 5.534], [3.814, 0.568, 5.674], [5.844, 7.458, 12.321], [4.669, 6.275, 10.311], [3.188, 8.462, 14.175], [2.765, 4.144, 6.389], [6.256, 7.944, 6.894], [8.82, 2.437, 10.468], [7.332, 6.459, 10.012], [8.501, 5.274, 8.131], [7.293, 1.258, 12.365], [6.557, 0.323, 5.557], [7.849, 10.387, 6.487], [1.568, 6.027, 15.802], [1.824, 0.188, 11.469], [1.267, 0.123, 5.362], [0.64, 2.806, 9.034], [5.297, 0.058, 7.845], [2.272, 2.344, 8.705], [1.971, 1.234, 7.575], [5.749, 4.013, 7.071], [7.004, 6.656, 6.276], [2.109, 9.139, 11.088], [9.983, 1.66, 24.1], [4.537, 8.653, 18.585], [7.206, -0.11, 20.876], [8.387, 7.038, 18.178], [9.341, 5.216, 18.383], [3.585, 3.409, 24.527], [2.142, 6.908, 23.005], [4.733, 5.158, 24.093], [3.22, 3.426, 19.446], [8.03, 7.054, 16.189], [9.228, 1.35, 17.517], [9.981, 5.16, 24.109], [5.983, 5.158, 22.508], [6.025, -0.093, 24.474], [3.418, -0.166, 18.852], [7.225, 8.641, 18.875], [8.833, 6.911, 24.536], [1.122, 0.469, 16.436], [8.836, -0.084, 24.535], [6.123, 5.304, 14.207], [8.834, 3.408, 24.53], [4.731, 8.655, 24.099], [8.354, -0.12, 18.91], [0.732, 8.653, 22.524], [1.954, 1.681, 18.882], [0.655, 1.582, 20.432], [9.179, 9.242, 17.392], [0.776, 3.411, 24.473], [9.837, 7.453, 19.658], [0.302, 6.73, 16.514], [1.782, 3.36, 20.922], [3.26, 8.656, 22.711], [4.396, 4.938, 18.866], [1.747, 6.923, 20.734], [0.723, 8.719, 20.366], [8.512, 1.661, 22.711], [0.776, -0.09, 24.473], [7.398, 6.91, 23.002], [1.463, 4.441, 15.599], [3.584, 6.908, 24.526], [9.983, 8.659, 24.11], [5.856, 5.26, 20.372], [8.511, 8.662, 22.724], [3.257, 5.158, 22.71], [9.536, 7.256, 14.959], [0.739, 1.659, 22.518], [4.589, 3.378, 20.878], [9.964, -0.083, 20.105], [0.731, 5.163, 22.522], [3.263, 1.657, 22.717], [6.025, 3.415, 24.474], [5.86, 1.666, 20.468], [3.585, -0.094, 24.53], [5.851, 8.584, 20.364], [1.949, -0.076, 20.874], [7.135, 3.482, 20.636], [4.618, 6.934, 20.499], [7.399, -0.089, 23.007], [8.614, 3.722, 13.518], [8.51, 5.161, 22.72], [6.024, 6.904, 24.469], [7.386, 5.143, 12.863], [7.396, 3.411, 23.002], [9.772, 0.073, 15.985], [4.731, 1.658, 24.106], [6.891, 5.654, 18.604], [5.985, 1.664, 22.523], [7.042, 1.397, 18.857], [0.775, 6.91, 24.483], [5.986, 8.654, 22.516], [2.147, 3.408, 23.001], [2.148, -0.093, 23.003], [4.016, 3.947, 14.344], [0.1, 5.158, 20.192], [2.923, 2.218, 12.789], [3.034, 0.388, 14.581], [1.938, 8.893, 18.776], [7.984, 8.97, 12.074], [5.575, 7.736, 15.17], [7.841, 3.432, 18.058], [4.311, 0.364, 16.976], [0.869, 2.744, 16.948], [1.744, 4.754, 18.675], [3.021, 6.471, 16.342], [4.672, -0.089, 20.425], [7.128, 6.893, 20.935], [9.678, 9.131, 14.524], [6.637, 9.849, 14.034], [9.954, 2.936, 19.576], [4.495, 1.905, 18.838], [9.012, 3.674, 16.12], [3.17, 6.839, 18.687]]}, "run_times": ["melt and quench of 2 cells with the learned potential PET-MAD, 64 runs (164 atoms): 2,105 to 6,146 s each on 4 vCPUs (AMD EPYC, Intel Xeon).", "r²SCAN relaxation, 128 runs (164 atoms): 163 to 2,644 s each on 16 vCPUs (AMD EPYC, Intel Xeon).", "HSE06 single point, 4 runs (164 atoms): 470 to 730 s each on 16 vCPUs (AMD EPYC, Intel Xeon)."]}